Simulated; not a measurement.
{"formula": "PbCrF5", "space_group": "C2/c", "property": "electric field gradients and quadrupole couplings", "method": {"name": "r²SCAN+U (U = 1 eV on Cr)", "program": "dft", "known_error": "In our tests on 74 crystals, none a known magnet or with a U, 83 quadrupole couplings lay typically 10% from the measured ones, but small ones can be far off, and in four salts with nearly degenerate d orbitals Fe's Mössbauer splittings were mostly 1.6 to 3 times too large."}, "notes": ["The gradients are for atoms at rest. Vzz is the tensor's principal value of largest size. A coupling is the size of eQVzz/h, for the isotope's tabulated quadrupole moment Q (Stone, IAEA, INDC(NDS)-0833, 2021). A site's number counts its element's sites in the structure's order.", "Spin–orbit coupling is left out, which can move the gradients at and beside Pb. In our tests it moved some heavy elements' by next to nothing, and Bi's in Bi₂Se₃ by over half.", "We haven't compared a gradient at Pb with measurement, so the known error doesn't cover it.", "The gradients are those of the magnetic state, whose order, uneven filling of the orbitals or slight distortion can give a site a gradient or an asymmetry that the structure's symmetry forbids. Where it makes a site's atoms differ, the largest is given. An NQR line leaves out the hyperfine field of that order, which would split it.", "The remaining notes are on the crystal's structure and ground state.", "In our tests on five chlorides and bromides, the gap in r²SCAN with a U was up to 1.5 eV too narrow. We have tested no fluoride, whose gap may be several eV too narrow.", "r²SCAN+U can choose the wrong magnetic order, or give one to a crystal that really has none."], "caution": "Some of these results are doubtful; see the notes after them.", "structure": {"cell": {"a": 8.626, "b": 6.837, "c": 7.674, "beta": 108.59}, "sites": [["Pb", "4e", 0, 0.4674, 0.25], ["Cr", "4a", 0, 0, 0], ["F", "4e", 0, 0.0589, 0.25], ["F", "8f", -0.0415, 0.2732, 0.9446], ["F", "8f", 0.2259, -0.0503, 0.5756]], "relaxed_in": "r²SCAN+U (U = 1 eV on Cr)", "starting_structure": "a calculated one from the Alexandria database"}, "values": {"sites": {"Pb": {"Vzz_1e21_V_per_m2": -11.7, "asymmetry": 0.87}, "Cr": {"Vzz_1e21_V_per_m2": -5.24, "asymmetry": 0.86, "Vzz_axis": "towards a neighbouring F", "isotope": "53Cr", "quadrupole_coupling_size_MHz": 19.0, "highest_NQR_line_MHz": 10.6}, "F1": {"Vzz_1e21_V_per_m2": 12.3, "asymmetry": 0.37}, "F2": {"Vzz_1e21_V_per_m2": 8.94, "asymmetry": 0.53}, "F3": {"Vzz_1e21_V_per_m2": 10.4, "asymmetry": 0.08}}}, "ground_state": {"method": "r²SCAN+U", "program": "dft", "energy_above_hull_meV_per_atom": 40, "magnetic_order": "antiferromagnetic"}, "notes_on_the_results": {"notes": ["By Löwdin's projections, Cr's d orbitals hold 4.03 electrons, and dxy + dx²−y² − (dxz + dyz)/2 − dz² is −0.08, with z along the axis of Vzz. These counts move charge from anions to cations, so they compare only between sites with like neighbours, and to about 0.03 electron. A positive imbalance makes Vzz more positive, but uneven p orbitals, which aren't counted, often outweigh it.", "Where the asymmetry is near 1, Vzz's sign and axis say little.", "The remaining notes are on the crystal's structure and ground state.", "The crystal's relaxation moved far from the starting structure."]}, "run_times": {"this_property": ["r²SCAN+U single point with electric field gradients (28 atoms, 120 k-points, spin-polarised): 1.9 min on 16 vCPUs (Intel Xeon).", "r²SCAN+U single point (28 atoms, 120 k-points, spin-polarised): 1.7 min on 16 vCPUs (Intel Xeon).", "Together these used 57 vCPU-minutes."]}}